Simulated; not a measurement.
{"formula": "Y6In2O", "space_group": "Fm-3m", "property": "surface energy and work function", "of": {"face": "(1 1 0)", "termination": "half a plane of Y, with Y2In2O at 1.71 Å beneath it as cut"}, "method": {"name": "r²SCAN on a slab", "program": "dft", "known_error": "In our r²SCAN tests on four faces of Fe and Ni, work functions were 0.25 to 1.0 eV too low, and Fe's mean surface energy matched measurement; other magnets' are untested."}, "notes": ["The slab was started in the crystal's magnetic order, and no other was tried at the face.", "The surface stress is rough: in our test on one face of a metal, it went from 0.8 to 1.9 N/m with the mesh and the thickness.", "The cut leaves half of one plane on each side, and a face that ends in a whole plane can have very different values.", "The cut breaks 24.0 Y–Y (3.42 to 3.44 Å), 18.0 Y–In (3.43 Å) and 3.0 Y–O (2.42 Å) bonds per nm², for the two new faces together.", "The slab is bare and stoichiometric. A learned potential (PET-OMat) chose its cut and starting positions, from which r²SCAN relaxed it. A reconstruction may have been missed, and no other thickness was tried."], "caution": "Some of these results are doubtful; see the notes after them.", "values": {"surface_energy_J_per_m2": 1.09, "work_function_eV": 2.77, "tensile_surface_stress_averaged_over_directions_N_per_m": 1.3, "outer_atoms_move_out_from_slab_middle_A": {"Y": -0.33}}, "structure": {"cell": {"a": 9.701}, "sites": [["Y", "24e", 0.2492, 0, 0], ["In", "8c", 0.25, 0.25, 0.25], ["O", "4a", 0, 0, 0]], "relaxed_in": "r²SCAN", "starting_structure": "a calculated one from the Alexandria database", "slab": {"atoms": 27, "thickness_A": 10.3, "surface_cell": {"a": 6.86, "b": 9.7, "gamma": 90.0}}}, "ground_state": {"method": "r²SCAN", "program": "dft", "energy_above_hull_meV_per_atom": 57, "magnetic_order": "ferromagnetic", "kind_of_order_is_decided_in_this_method": false}, "notes_on_the_results": {"notes": ["Relaxing moves Y atoms by up to 2.7 Å, so the values are of a face that has rearranged, and may no longer end as it was cut.", "Another cut of this face gives 1.16 J/m², as the mean of its two sides.", "Another cut of this face gives 1.07 J/m².", "The remaining notes are on the crystal's structure and ground state.", "The magnetic order is undecided, since the lowest states are too close to rank with confidence. DFT often gives a metal weak moments that the real one lacks, so this one's may not be real."]}, "run_times": {"this_property": ["The learned potential PET-OMat, first guess at the structure, which DFT may not use (9 atoms): 8 s on 4 vCPUs (AMD EPYC).", "The learned potential PET-OMat, screening and relaxations of candidate slabs, 3 runs (at most 96 atoms): from 23 s (1 face) to 90 s (7 faces) on 16 vCPUs (AMD EPYC), summing to 2.6 min.", "r²SCAN relaxation in a fixed cell, 6 runs (spin-polarised, cell with vacuum): from 50 s (18 atoms, 36 k-points, 5 steps) to 4.5 min (27 atoms, 24 k-points, 6 steps) on 16 vCPUs (AMD EPYC), summing to 14 min.", "r²SCAN single point, 9 runs (spin-polarised): from 40 s (9 atoms, 896 k-points) to 3.1 min (36 atoms, 40 k-points, cell with vacuum) on 16 vCPUs (AMD EPYC), summing to 18 min.", "r²SCAN single point (9 atoms, 768 k-points, spin-polarised): 2.7 min on 4 vCPUs (AMD EPYC).", "Together these used 9.4 vCPU-hours.", "These runs were for 6 cuts of its faces together."]}}